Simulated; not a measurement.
{"formula": "Cu3NiO6", "space_group": "Cmmm", "property": "relaxed structure and formation energy", "method": {"name": "r²SCAN+U (U = 2.4 eV on Ni)", "program": "dft", "known_error": "On oxides and halides with a U in our tests, it missed measured formation enthalpies by 0.03 eV per atom and volumes by 1% on average. Its competing phases and elements may have used any of our builds. Put on one zero, their energies agreed within 0.13 meV per atom in nine of ten, but about one magnetic run in fifty ended in another state."}, "notes": ["A learned potential took the relaxation's first steps, and DFT finished it. No distortion of lower symmetry was looked for, except any that an order of spins or orbitals brings, so the crystal may be unstable against one.", "The hull is built from a list of measured and predicted phases of these elements, in the same method. Most of those were relaxed by a learned potential and then loosely by DFT, which in a few left the potential's cell as it was.", "The energies of the metals with a U, and of O₂, F₂ and Cl₂, each have a shift that is fitted to measured formation enthalpies.", "The states at the Fermi level are averaged over about 0.1 eV.", "A label such as Cu1 counts that element's sites, in the structure's order.", "The formation energy is relative to fcc Cu, Ni's fitted energy and O₂'s fitted energy.", "Our list of phases has no other structure of this formula, so none was compared.", "r²SCAN+U can choose the wrong magnetic order, or give one to a crystal that really has none."], "caution": "Some of these results are doubtful; see the notes after them.", "structure": {"cell": {"a": 7.055, "b": 9.473, "c": 2.922}, "sites": [["Cu", "2a", 0, 0, 0], ["Cu", "4f", 0.25, 0.25, 0.5], ["Ni", "2b", 0.5, 0, 0], ["O", "4j", 0, 0.3648, 0.5], ["O", "8p", 0.1876, 0.1286, 0]], "relaxed_in": "r²SCAN+U (U = 2.4 eV on Ni)", "before_relaxation": {"source": "a calculated one from the Alexandria database", "space_group": "Cmmm", "cell": {"a": 7.018, "b": 9.533, "c": 3.02}, "sites": [["Cu", "2a", 0, 0, 0], ["Cu", "4f", 0.25, 0.25, 0.5], ["Ni", "2b", 0.5, 0, 0], ["O", "4j", 0, 0.357, 0.5], ["O", "8p", 0.1939, 0.1275, 0]]}}, "values": {"formation_energy_eV_per_atom": -0.689, "energy_above_hull_meV_per_atom": 88, "band_gap_eV": 0.0, "states_at_fermi_level_per_eV_per_atom": 0.18, "unenhanced_sommerfeld_coefficient_mJ_per_K2_per_mol_of_atoms": 0.43, "density_g_per_cm3": 5.87, "volume_Å3_per_atom": 9.76, "magnetic_order": "ferrimagnetic", "kind_of_order_is_decided_in_this_method": true, "net_moment_μB_per_formula_unit": 2.06, "dimensions_of_bonding": 3, "is_polar": false, "nearest_neighbours_Å": {"Cu–O": 1.8, "Ni–O": 1.94}, "neighbours": {"Cu1": "4 O at 1.80 Å and 2 Cu at 2.92 Å [CuO₄ square, angles 85 to 95°]", "Cu2": "6 O (4 at 1.91 and 2 at 2.07 Å) [CuO₆ octahedron, angles 80 to 100°]", "Ni": "8 O (4 at 1.94 and 4 at 2.52 Å)", "O1": "2 Ni at 1.94 Å and 2 Cu at 2.07 Å", "O2": "3 Cu (1 at 1.80 and 2 at 1.91 Å) and 1 Ni at 2.52 Å"}, "shortest_distances_of_other_pairs_Å": {"Ni–Ni": 2.92, "Cu–Ni": 3.29}, "lowest_mixture_of_other_formulas": [{"formula": "Cu3O4", "space_group": "P2_1/c", "share_of_atoms": 0.7, "formation_energy_eV_per_atom": -0.753, "structure_is_by_analogy": true}, {"formula": "Ni7O8", "space_group": "Fm-3m", "share_of_atoms": 0.214, "formation_energy_eV_per_atom": -1.166, "structure_is_from": "our own calculations"}, {"formula": "O2", "share_of_atoms": 0.086}], "energy_above_that_mixture_meV_per_atom": 88}, "notes_on_the_results": {"notes": ["Through its 4 O, Cu1 shares edges with 2 Ni, and corners with 8 Cu (Cu–O–Cu 125°). Through its 6 O, Cu2 shares edges with 2 Cu and 4 Ni, and corners with 6 Cu (Cu–O–Cu 117 to 125°). Through its 8 O, Ni shares edges with 10 Cu and 2 Ni.", "Occupations of the d shells' natural orbitals, out of 1 for each spin, with U = 2.4 eV on Ni: Ni, majority 1.00, 0.99 × 2, 0.98, 0.80 and minority 1.00 × 3, 0.27, 0.12.", "The electrons with a U may settle in several states, and this is the lowest that a search found in this cell.", "Its electrons could fill whole bands, but these overlap the next by at least 1.28 eV.", "The crystal comes out as a metal with its U, which suits insulators: a U favours moments, and an order of charges or orbitals that would open a gap can be missed."]}, "run_times": {"relaxation_and_ground_state": ["The learned potential PET-OMat, first guess at the structure, which DFT may not use (10 atoms): 14 s on 4 vCPUs (Intel Xeon).", "r²SCAN+U single point, 13 runs (10 atoms): from 6 s (72 k-points, spin-polarised) to 50 s (882 k-points, spin-polarised) on 4 vCPUs, summing to 3.5 min.", "r²SCAN+U single point, 9 runs (spin-polarised): from 11 s (20 atoms, 144 k-points, light settings) to 27 s (10 atoms, 882 k-points) on 16 vCPUs (AMD EPYC), summing to 2.8 min.", "r²SCAN+U search for the lowest filling of the orbitals, 3 runs (10 atoms, 45 k-points, spin-polarised, light settings): 9 to 92 s each on 4 vCPUs, summing to 2.8 min.", "r²SCAN+U relaxation (10 atoms, 384 k-points, spin-polarised, 11 steps): 77 s on 4 vCPUs (Intel Xeon Platinum 8488C).", "r²SCAN+U relaxation, 2 runs (10 atoms, 384 k-points, spin-polarised): 14 s (5 steps) and 30 s (9 steps) on 16 vCPUs (AMD EPYC).", "r²SCAN+U single point, 7 runs (10 atoms, spin-polarised, light settings): from 9 s (64 k-points) to 20 s (288 k-points) on 4 vCPUs (AMD EPYC), summing to 1.9 min.", "r²SCAN+U single point (20 atoms, 144 k-points, spin-polarised, light settings): 14 s on 16 vCPUs (AMD EPYC).", "r²SCAN+U single point with band energies (10 atoms, 882 k-points, bands at 353 k-points, spin-polarised): 23 s on 16 vCPUs (AMD EPYC).", "Together these used 1.8 vCPU-hours."]}}